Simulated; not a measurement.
{"fragment": "MoO2I", "formula": "MoO2I", "covered_by": "O*, 12 in the cell, or 10.7 a nm²", "face": "Mo(110)", "about": "Part of a network of reactions for the thermal atomic layer deposition of Mo on itself. The slab was cut from the crystal at rev-vdW-DF2's lattice (a = 3.149 Å), and is 6.7 Å thick, with its lowest 50% of atoms held. In rev-vdW-DF2's tests of this slab with Cl, CO and an adatom, a finer k-mesh than the energies' moved an energy of adsorption by up to 0.03 eV (1.5%), a wider cell (where the site was the same) by 0.02 eV (0.8%), and more held layers by 0.02 eV (0.9%), where the percentages are of those energies' mean size. ", "method": "Plane-wave PAW DFT in our DFT code. rev-vdW-DF2 made the structures and vibrations, from starts that learned potentials proposed, and r²SCAN+rVV10, optB88-vdW and RPBE are single points on those structures. optB88-vdW is close kin to rev-vdW-DF2, so their agreement shows little. RPBE has no dispersion, so it binds large fragments too weakly, to the slab and to each other. A star marks what is adsorbed. Energies are electronic, with no zero-point energy unless they say so. PET-MAD ran with D3 dispersion. The slab is Mo64, with its lowest 32 atoms held, in a cell of 1.12 nm² by 25 Å, with a dipole correction. Its k-mesh is 2×2 shifted for structures and 3×3 for energies, which are extrapolated from a Gaussian smearing of 0.2 eV. Each energy had a search for lower electronic states. rev-vdW-DF2's also tested for a magnet, and the other methods have spin only where it found one. In a bond or a structure the slab's atoms are marked (s) and the layer's (l), and z is from the slab's highest atom under the layer alone. Atoms count as bonded within 1.22 times the sum of their covalent radii plus 0.1 Å, and hollows of different stacking aren't told apart. Wavenumbers are with the slab held still, so by the reduced mass the stretch of a bond to one of its atoms is too low, by up to about half where that atom is much the lighter. The layer is held still too, so the stretch of a heavy atom's bond to one of its light atoms can be several times too low. The layer's copies are spectators, and whatever the equation names is added to them. Every structure has that same count, which stay whole on the slab but are arranged anew, and its energy is taken against the layer alone, as its own search arranged it, which needn't be the lowest way. What is added can squeeze the spectators into the rest of a small cell, which can cost more than on a wide face at this coverage. Only a metal atom that is added, bare or in a complex, may bond to spectators, and not if one of its ligands is their like. Any other bond to one counts as another species, and so as another step. Whether such a layer would form, or last at a process's temperature, isn't tested here.", "the_layer_alone_in_rev-vdW-DF2": {"copies_by_their_bonds": {"O to 3 Mo": 11, "O to 4 Mo": 1}}, "known_errors": ["Against 9 binding energies of H, O and small molecules on Ru, Rh and Ir, derived from measurements, the mean absolute error was 0.33 eV (29% of the mean size) in rev-vdW-DF2, 0.49 (43%) in r²SCAN+rVV10, 0.33 (29%) in optB88-vdW and 0.29 (25%) in RPBE. In rev-vdW-DF2, all of them were too strong. RPBE's error is mostly that of NH₃ and two alkanes, which it binds too weakly or not at all. In rev-vdW-DF2, 7 differences between them of over 0.2 eV (0.61 on average) were 25% off, and 100% had the right sign. So rev-vdW-DF2 missed our pass mark (0.2 eV and 25%, with differences under 50% off and 85% right in sign). Trends between faces are barely tested. No measured case had a halogen, a precursor or a large ligand, or was on Mo or a compound.", "In all 26 whole reactions that were checked against tabulated enthalpies (of metal halides, carbonyls and RuO₄), all four methods put the way from the gaseous precursor to the film too far uphill, by a mean 1.6 to 1.9 eV a molecule (47% to 57% of the mean size). Their spread doesn't show this error, and how it's shared among the steps is unknown.", "That check is of clean faces. Among spectators only two values were checked, water's binding among O on Ru and CO's barrier to burning among O on Rh (with 0.44 of a layer, against the measured 0.5), and the mean absolute error was 0.18 eV (20% of the mean size) in rev-vdW-DF2, 0.33 (37%) in r²SCAN+rVV10, 0.18 (21%) in optB88-vdW and 0.27 (30%) in RPBE. These are too few for a pass.", "A lower arrangement may exist. A fragment that is no step's reactant has seldom had such a start.", "Of 161 random states and tops on covered faces, a search twice as long from another seed found one lower by over 0.1 eV for 29 (18%), by 1.12 eV at most, and only a higher one for 25. It found one for 1 of the 2 that had none.", "In 14 random cases with no spin in the narrower cells, VASP's r²SCAN+rVV10 gave the saddles' heights over their two ends within 0.008 eV of this program's on average (1.0% of their mean size), and 0.04 eV at worst."], "search": "The learned potential PET-MAD relaxed 72 starts, and then 32 changes to the lowest. One more had DFT's state on the clean face, held while the spectators settled. Some were set aside, as it bonded to a spectator (39 starts). Another learned potential relaxed the lowest again. DFT relaxed 6 of the proposed structures.", "reaction": "MoO2I(g) → MoO2I*", "its_energy_eV": {"covered": {"rev-vdW-DF2": -4.22, "r²SCAN+rVV10": -4.63, "optB88-vdW": -4.08, "RPBE": -2.1, "range": "2.53 eV, 67% of their mean size (0.55 eV without RPBE)", "signs": "agree"}, "clean": {"rev-vdW-DF2": -6.31, "r²SCAN+rVV10": -6.76, "optB88-vdW": -6.22, "RPBE": -4.38}}, "rise_from_the_clean_face_eV": {"rev-vdW-DF2": 2.09, "r²SCAN+rVV10": 2.13, "optB88-vdW": 2.13, "RPBE": 2.28, "range": "0.19 eV, 9% of their mean size (0.04 eV without RPBE)", "signs": "agree"}, "in_rev-vdW-DF2": {"bonded": "Mo to 4 Mo; I to 1 Mo; O to 2 Mo; O to 3 Mo", "bonded_on_the_clean_face": "Mo to 4 Mo; I to 3 Mo; O to 3 Mo (×2)", "bonds_to_the_slab_Å": {"Mo1–Mo(s)": [2.55, 2.63, 2.83, 2.83], "I2–Mo(s)": [2.97], "O3–Mo(s)": [2.1, 2.14], "O4–Mo(s)": [2.08, 2.16, 2.25]}, "own_bonds_Å": {"Mo1–I2": 2.67, "Mo1–O3": 1.96, "Mo1–O4": 2.07}, "bader_charge_e": -1.3, "bader_charges_e": {"Mo1": 0.99, "I2": -0.23, "O3": -1.01, "O4": -1.05}, "work_function_eV": {"the_layer_alone": 5.94, "with_it": 5.55}, "wavenumbers_cm-1": "47 63 90 109 179 215 334 357 364 382 526 550", "to_the_nearest_spectators_Å": ["O3–O(l) 2.78", "O4–O(l) 2.92", "O3–O(l) 3.05"], "structure_Å": "Mo1 0.00 0.00 1.79; I2 -2.42 0.44 2.82; O3 0.23 -1.90 1.36; O4 1.97 0.36 1.25; Mo(s) -1.84 1.20 0.01; Mo(s) -1.13 -1.38 -0.14; Mo(s) 0.85 1.34 -0.20; Mo(s) 1.67 -1.30 -0.10; Mo(s) 3.56 1.23 -0.07; O(l) 2.98 -2.22 1.10; O(l) 4.89 0.32 1.12; O(l) 1.16 -4.80 1.10"}, "doubts": ["Some of these results are doubtful; see the notes after them."], "notes_on_the_results": {"doubts": ["MoO2I* on the clean face is 0.47 eV higher in rev-vdW-DF2 in the lowest pose found with no bond past the usual limit.", "In rev-vdW-DF2 2 of 7 starts of MoO2I* on the clean face didn't stay as they were. The lowest of those became MoOI* + O*, 0.11 eV above the given state, which may be short-lived."]}, "run_times": ["a search for a fragment's layers with the learned potential PET-MAD (89 atoms): 1,288 s on 16 vCPUs (AMD EPYC).", "anneals by molecular dynamics, and relaxations with a learned potential, and not DFT (76 atoms): 125 s on one shared H100.", "relaxations with a learned potential, and not DFT, 2 runs (76 to 80 atoms): 2 s each on one shared H100.", "rev-vdW-DF2 relaxation of a slab in our DFT code, 11 runs (76 to 80 atoms): 40 to 223 s each on 16 vCPUs (AMD EPYC, Intel Xeon).", "rev-vdW-DF2 single point on a slab in our DFT code, with a search for lower electronic states, 4 runs (76 to 80 atoms): 20 to 448 s each on 16 vCPUs (AMD EPYC).", "a search for a fragment's poses with the learned potential PET-MAD (68 atoms): 442 s on 16 vCPUs (AMD EPYC).", "a search for a fragment's poses among spectators with the learned potential PET-MAD (80 atoms): 309 s on 16 vCPUs (Intel Xeon).", "a search for spectators' places around a held fragment with the learned potential PET-MAD (80 atoms): 142 s on 16 vCPUs (AMD EPYC).", "r²SCAN+rVV10 single point on a slab in our DFT code, with a search for lower electronic states, 2 runs (76 to 80 atoms): 150 to 226 s each on 16 vCPUs (AMD EPYC).", "optB88-vdW single point on a slab in our DFT code, with a search for lower electronic states, 2 runs (76 to 80 atoms): 53 to 68 s each on 16 vCPUs (AMD EPYC).", "RPBE single point on a slab in our DFT code, with a search for lower electronic states, 2 runs (76 to 80 atoms): 35 to 44 s each on 16 vCPUs (AMD EPYC).", "rev-vdW-DF2 force constants of an adsorbate by finite differences in our DFT code (80 atoms): 487 s on 16 vCPUs (AMD EPYC)."]}